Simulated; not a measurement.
{"formula": "Tl2FeCl4", "space_group": "P2_1", "property": "electric field gradients and quadrupole couplings", "method": {"name": "r²SCAN+U+rVV10 (U = 2.5 eV on Fe)", "program": "dft", "known_error": "In our tests on 74 crystals, none a known magnet or with a U, 83 quadrupole couplings lay typically 10% from the measured ones, but small ones can be far off, and in four salts with nearly degenerate d orbitals Fe's Mössbauer splittings were mostly 1.6 to 3 times too large."}, "notes": ["The gradients are for atoms at rest. Vzz is the tensor's principal value of largest size. A coupling is the size of eQVzz/h, for the isotope's tabulated quadrupole moment Q (Stone, IAEA, INDC(NDS)-0833, 2021). A site's number counts its element's sites in the structure's order.", "Spin–orbit coupling is left out, which can move the gradients at and beside Tl. In our tests it moved some heavy elements' by next to nothing, and Bi's in Bi₂Se₃ by over half.", "We haven't compared a gradient at Tl1 and Tl2 with measurement, so the known error doesn't cover it.", "The gradients are those of the magnetic state, whose order, uneven filling of the orbitals or slight distortion can give a site a gradient or an asymmetry that the structure's symmetry forbids. Where it makes a site's atoms differ, the largest is given. An NQR line leaves out the hyperfine field of that order, which would split it.", "The remaining notes are on the crystal's structure and ground state.", "In our tests on five chlorides and bromides, the gap in r²SCAN with a U was up to 1.5 eV too narrow.", "With spin–orbit coupling a gap in r²SCAN+U+rVV10 is usually too narrow, so it needn't be nearer the real one than the gap without.", "r²SCAN+U+rVV10 can choose the wrong magnetic order, or give one to a crystal that really has none.", "With a U, an order of the d orbitals can distort a crystal far more than it really does."], "caution": "The crystal's structure or ground state is in some doubt; see the notes after the results.", "structure": {"cell": {"a": 6.639, "b": 6.972, "c": 9.159, "beta": 110.85}, "sites": [["Tl", "2a", 0.1829, 0, 0.0286], ["Tl", "2a", 0.3033, 0.9979, 0.5846], ["Fe", "2a", 0.2086, 0.4884, 0.7811], ["Cl", "2a", 0.0182, 0.2512, 0.2873], ["Cl", "2a", 0.0344, 0.7369, 0.2882], ["Cl", "2a", 0.3768, 0.4577, 0.0496], ["Cl", "2a", 0.4368, 0.5056, 0.6449]], "relaxed_in": "r²SCAN+U+rVV10 (U = 2.5 eV on Fe)", "starting_structure": "a calculated one from the Alexandria database"}, "values": {"sites": {"Tl1": {"Vzz_1e21_V_per_m2": -8.21, "asymmetry": 0.47}, "Tl2": {"Vzz_1e21_V_per_m2": -4.0, "asymmetry": 0.16}, "Fe": {"Vzz_1e21_V_per_m2": 18.9, "asymmetry": 0.14}, "Cl1": {"Vzz_1e21_V_per_m2": 4.42, "asymmetry": 0.36, "Vzz_axis": "towards a neighbouring Fe", "isotope": "35Cl", "quadrupole_coupling_size_MHz": 8.73, "highest_NQR_line_MHz": 4.46}, "Cl2": {"Vzz_1e21_V_per_m2": 4.54, "asymmetry": 0.64, "Vzz_axis": "towards a neighbouring Fe", "isotope": "35Cl", "quadrupole_coupling_size_MHz": 8.97, "highest_NQR_line_MHz": 4.78}, "Cl3": {"Vzz_1e21_V_per_m2": 6.39, "asymmetry": 0.37, "Vzz_axis": "towards a neighbouring Fe", "isotope": "35Cl", "quadrupole_coupling_size_MHz": 12.6, "highest_NQR_line_MHz": 6.46}, "Cl4": {"Vzz_1e21_V_per_m2": 7.6, "asymmetry": 0.2, "Vzz_axis": "towards a neighbouring Fe", "isotope": "35Cl", "quadrupole_coupling_size_MHz": 15.0, "highest_NQR_line_MHz": 7.56}}}, "ground_state": {"method": "r²SCAN+U+rVV10", "program": "dft", "energy_above_hull_meV_per_atom": 51, "magnetic_order": "antiferromagnetic"}, "notes_on_the_results": {"notes": ["By Löwdin's projections, Cl2's p orbital along the axis of Vzz holds 1.82 electrons, and the two across it 1.84 each on average; Cl3's p orbital along the axis of Vzz holds 1.79 electrons, and the two across it 1.87 each on average; Cl4's p orbital along the axis of Vzz holds 1.77 electrons, and the two across it 1.88 each on average. These counts move charge from anions to cations, so they compare only between sites with like neighbours, and to about 0.03 electron. In our tests an imbalance of under 0.2 electron followed the gradient poorly.", "The remaining notes are on the crystal's structure and ground state.", "The crystal's relaxation began in space group P2_1/m with 14 atoms in the primitive cell, and didn't keep that symmetry.", "The electrons with a U may settle in several states, and this is the lowest that a search found in this cell."]}, "run_times": {"this_property": ["r²SCAN+U+rVV10 single point with electric field gradients (14 atoms, 96 k-points, spin-polarised): 39 s on 16 vCPUs (AMD EPYC).", "r²SCAN+U+rVV10 single point (14 atoms, 96 k-points, spin-polarised): 2.0 min on 16 vCPUs (Intel Xeon).", "Together these used 42 vCPU-minutes."]}}